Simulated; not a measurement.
{"formula": "Sn2PO4", "space_group": "C2", "property": "optical response and colour of a metal", "method": {"name": "r²SCAN+rVV10", "program": "dft", "known_error": "In our tests on 21 metals, its reflectance near 633 nm missed the measured one by 4 percentage points in the median, but by 19 to 28 in copper, TiN and AuAl₂, and in an earlier test by 38 in VN."}, "notes": ["The spectrum is that of independent particles, without local fields or spin–orbit coupling. The free electrons' damping isn't calculated, but taken as 0.1 eV. The transitions between bands are smeared by 0.1 eV, and their lifetimes, which would smooth peaks and dips, are left out.", "The lowest plasmon is taken as the first energy at which ε₁ rises through zero with an ε₂ under 2, or under 5 if that zero is sharp. The strongest peak of energy loss can lie far higher."], "caution": "Some of these results are doubtful; see the notes after them.", "values": {"unscreened_plasma_energy_of_free_electrons_eV": 3.91, "least_unscreened_plasma_energy_over_polarisations_eV": 0.35, "polarisation_of_plasmon_and_onset": "in the direction in which the crystal conducts best", "lowest_plasmon_eV": 4.04, "interband_onset_eV": 5.12, "width_of_clear_window_above_plasmon_eV": 1.08, "reflectance_percent": {"450 nm": 33, "550 nm": 36, "633 nm": 38, "650 nm": 38}, "permittivity_at_633_nm": {"ε1": -0.09, "ε2": 0.54}, "interband_ε2": {"0.5 eV": 0.0, "0.75 eV": 0.0, "1 eV": 0.0, "1.25 eV": 0.0, "1.5 eV": 0.0, "2 eV": 0.36, "3 eV": 0.42, "5 eV": 1.5}, "plasmonic_quality_−ε1/ε2_at_633_nm": 0.16, "colour_CIELAB": {"L*": 67, "a*": 0, "b*": 4, "C*": 4}, "sunlight_absorbed_by_an_opaque_piece_percent": 63, "daylight_through_a_10_nm_film_percent": 77, "width_of_hyperbolic_range_eV": 3.29, "absorption_of_a_small_sphere_in_water_um2_per_um3": {"400 to 700 nm": 37, "700 to 1350 nm": 0.43}, "mean_interband_ε2_from_800_to_2500_nm": 0.0}, "structure": {"cell": {"a": 7.443, "b": 6.474, "c": 6.028, "beta": 120.15}, "sites": [["Sn", "4c", 0.0009, 0, 0.7544], ["P", "2a", 0, 0.5476, 0], ["O", "4c", 0.071, 0.6822, 0.2413], ["O", "4c", 0.182, 0.4063, 0.0437]], "relaxed_in": "r²SCAN+rVV10", "starting_structure": "a calculated one from the Alexandria database"}, "ground_state": {"method": "r²SCAN+rVV10", "program": "dft", "energy_above_hull_meV_per_atom": 98, "magnetic_order": "none"}, "notes_on_the_results": {"notes": ["A reflectance is a flat surface's at normal incidence, and the colour is that of its mirror reflection in daylight. They and ε are means over polarisations. The film is free-standing, and the sunlight is AM1.5G. The sphere is far smaller than the wavelength, and a value for a range is a mean over photon energy.", "The crystal is so anisotropic that the film is calculated from the whole tensor of ε, and not from its mean. The film's value is the daylight that passes through flat grains which are much wider than the wavelength, averaged over all their orientations, for unpolarised light that falls face on. A single crystal 10 nm thick would pass 54 to 96%, depending on its orientation. A film whose grains are far smaller than its thickness would pass 70%, by Bruggeman's effective medium. We haven't tested either model of the grains against a measured film, and grains of a size between them can give a value outside both.", "The free electrons' plasma energy is 3.91 eV (6.8 along c, 0.4 along b and 0.4 perpendicular to the bc plane). The plasmon is given for light polarised in the direction in which the crystal conducts best. With the transitions between bands, the lowest plasmon lies at 4.04 eV, where that polarisation's ε₁ rises through zero and ε₂, with the free electrons' part, is 0.79.", "Up to 8 eV, the mean ε₂ of the transitions between bands has local peaks of 3.9 at 5.8 eV and 4.0 at 6.8 eV. For light polarised in the direction in which the crystal conducts best, the ε₂ of the transitions between bands first reaches 1 at 5.12 eV. It stays under 1 from the plasmon up to 5.12 eV, which is a clear window of 1.08 eV.", "At 633 nm, by axis, ε is −8.4 + 1.5i along c, 4.1 + 0.07i along b and 4.1 + 0.08i perpendicular to the bc plane. Depending on the polarisation, the reflectance runs from 11 to 90%, a contrast of 79 points.", "Between 0.5 and 5 eV, a small sphere of it in water absorbs with its most prominent peak at 2.68 eV, where its cross-section for each volume is 90 μm² per μm³ and ε is −3.5 + 1.1i for the polarisation that absorbs most. The sphere's plasmon needs ε₁ near −3.5 and a small ε₂.", "From 0.3 eV, the lowest energy that is looked at, to 3.59 eV the crystal is hyperbolic: ε₁ is negative for one polarisation and positive for another, and in both larger in size than ε₂. The loss matters least at 1.52 eV, where ε is −16 + 1.3i along c and 3.9 + 0.00i perpendicular to the bc plane. Its upper end is set by the negative ε₁, and just beyond it ε is −0.76 + 0.76i along c.", "Its free electrons move almost only along one direction. Such a metal often opens a gap by a Peierls distortion, which needs a larger cell or less symmetry than the relaxation allows."]}, "run_times": {"this_property": ["r²SCAN+rVV10 single point with independent-particle optics (7 atoms, 504 k-points, 252-point k-mesh for the optics, 67 bands, k·p interpolation between the k-points): 22 s on 16 vCPUs (Intel Xeon)."]}}